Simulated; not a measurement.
{"formula": "NiCo2O6", "space_group": "C2/m", "property": "electric field gradients and quadrupole couplings", "method": {"name": "r²SCAN+U+rVV10 (U = 2.4 eV on Ni and 2.3 eV on Co)", "program": "our DFT code", "known_error": "In our tests on 74 crystals, none a known magnet or with a U, 83 quadrupole couplings lay typically 10% from the measured ones, but small ones can be far off, and in four salts with nearly degenerate d orbitals Fe's Mössbauer splittings were mostly 1.6 to 3 times too large."}, "notes": ["The gradients are for atoms at rest. Vzz is the tensor's principal value of largest size. A coupling is the size of eQVzz/h, for the isotope's tabulated quadrupole moment Q (Stone, IAEA, INDC(NDS)-0833, 2021). A site's number counts its element's sites in the structure's order.", "The gradient at Ni is less sure than the known error says. In our repeats of gradients over 0.3 × 10²¹ V/m² that passed our other checks, our DFT code's and VASP's sizes differed by over a quarter at 17 of 48 sites of Ni and 12 of 44 of Ir, against 4% of all others.", "The gradients are those of the magnetic state, whose order, uneven filling of the orbitals or slight distortion can give a site a gradient or an asymmetry that the structure's symmetry forbids. Where it makes a site's atoms differ, the largest is given. An NQR line leaves out the hyperfine field of that order, which would split it.", "The remaining notes are on the crystal's structure and ground state.", "In our tests on oxides, the gap in r²SCAN with a U missed measured ones by 0.5 eV on average, and was about as often too wide as too narrow.", "r²SCAN+U+rVV10 can choose the wrong magnetic order, or give one to a crystal that really has none."], "caution": "The crystal's structure or ground state is in some doubt; see the notes after the results.", "structure": {"cell": {"a": 11.899, "b": 2.794, "c": 5.43, "beta": 100.81}, "sites": [["Ni", "2a", 0, 0, 0], ["Co", "4i", 0.3338, 0, 0.6668], ["O", "4i", 0.1575, 0, 0.1032], ["O", "4i", 0.1748, 0, 0.5633], ["O", "4i", 0.4928, 0, 0.7712]], "relaxed_in": "r²SCAN+U+rVV10 (U = 2.4 eV on Ni and 2.3 eV on Co)", "starting_structure": "a calculated one from the Materials Project"}, "values": {"sites": {"Ni": {"Vzz_1e21_V_per_m2": -2.52, "asymmetry": 0.53, "isotope": "61Ni", "quadrupole_coupling_size_MHz": 9.87, "highest_NQR_line_MHz": 5.16}, "Co": {"Vzz_1e21_V_per_m2": 13.4, "asymmetry": 0.24, "Vzz_axis": "at 59° to its shortest bond (to O)", "isotope": "59Co", "quadrupole_coupling_size_MHz": 136, "highest_NQR_line_MHz": 28.9}, "O1": {"Vzz_1e21_V_per_m2": -3.33, "asymmetry": 0.55, "isotope": "17O", "quadrupole_coupling_size_MHz": 2.06, "highest_NQR_line_MHz": 0.588}, "O2": {"Vzz_1e21_V_per_m2": -2.44, "asymmetry": 0.01, "isotope": "17O", "quadrupole_coupling_size_MHz": 1.51, "highest_NQR_line_MHz": 0.454}, "O3": {"Vzz_1e21_V_per_m2": -3.72, "asymmetry": 0.38, "isotope": "17O", "quadrupole_coupling_size_MHz": 2.3, "highest_NQR_line_MHz": 0.673}}}, "ground_state": {"method": "r²SCAN+U+rVV10", "program": "our DFT code", "energy_above_hull_meV_per_atom": 185, "magnetic_order": "antiferromagnetic"}, "notes_on_the_results": {"notes": ["By Löwdin's projections, Co's d orbitals hold 7.06 electrons, and dxy + dx²−y² − (dxz + dyz)/2 − dz² is +0.35, with z along the axis of Vzz. These counts move charge from anions to cations, so they compare only between sites with like neighbours, and to about 0.03 electron. A positive imbalance makes Vzz more positive, but uneven p orbitals, which aren't counted, often outweigh it.", "The remaining notes are on the crystal's structure and ground state.", "The electrons with a U may settle in several states, and this is the lowest that a search found in this cell."]}, "run_times": {"this_property": ["Our DFT code, r²SCAN+U+rVV10 single point with electric field gradients (18 atoms, 240 k-points, spin-polarised): 46 s on 16 vCPUs (AMD EPYC).", "Our DFT code, r²SCAN+U+rVV10 single point (18 atoms, 240 k-points, spin-polarised): 57 s on 16 vCPUs (AMD EPYC).", "Together these used 27 vCPU-minutes."]}}